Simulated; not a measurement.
{"formula": "Sm2CoGe2", "space_group": "C2/m", "property": "Bader charges", "method": {"name": "r²SCAN, with Bader's analysis of the density", "program": "our DFT code", "known_error": "In our tests on ten compounds of lanthanides with 4f in the core, our DFT code's charge on the lanthanide was 0.03 to 0.08 e higher than VASP's, and no other element's differed by more."}, "notes": ["Sites are numbered by element in the order of the structure's list, and are given only where an element's atoms differ by 0.05 e or more.", "A Bader charge is not an oxidation state: in a salt it's usually smaller, and in an alloy it also counts how the atoms share the space.", "Our own script averages the atoms' charges, and gives any maximum of the density on a bond between two like atoms of a non-metal or metalloid to those atoms.", "Electrons between the atoms, as in an electride, count as an atom's unless the density has a maximum there.", "The remaining notes are on the crystal's structure and ground state.", "Sm is calculated as trivalent, with its 4f electrons held in the core, so their moment and levels are left out. Its PAW file is pslibrary's, regenerated with an added f projector that was set by agreement with VASP.", "r²SCAN puts the magnetic metals Cr, Fe and Co too low in energy beside many of their compounds, so one that has been made can seem unstable, most of all where that element is among its competing phases.", "A non-collinear magnetic order, of which none was calculated, may be lower.", "r²SCAN can give a metal moments that are too large, or that the real one lacks, and can choose the wrong order."], "caution": "The crystal's structure or ground state is in some doubt; see the notes after the results.", "values": {"mean_charges_e": {"Sm": 1.36, "Co": -0.37, "Ge": -1.18}, "charges_of_unlike_sites_e": {"Sm1": 1.42, "Sm2": 1.31, "Ge1": -0.9, "Ge2": -1.46}, "mean_basin_volumes_Å3": {"Sm": 20.2, "Co": 15.9, "Ge": 24.2}}, "structure": {"cell": {"a": 10.837, "b": 4.26, "c": 10.399, "beta": 119.21}, "sites": [["Sm", "4i", 0.0039, 0, 0.3315], ["Sm", "4i", 0.1851, 0, 0.1002], ["Co", "4i", 0.2767, 0, 0.6248], ["Ge", "4i", 0.3406, 0, 0.4283], ["Ge", "4i", 0.4942, 0, 0.13]], "relaxed_in": "r²SCAN", "starting_structure": "a calculated one from the Materials Project"}, "ground_state": {"method": "r²SCAN", "program": "our DFT code", "energy_above_hull_meV_per_atom": 38, "magnetic_order_without_4f_moments": "antiferromagnetic"}, "notes_on_the_results": {"notes": ["The remaining notes are on the crystal's structure and ground state.", "In its magnetic order, a distortion shifts atoms by up to 0.04 Å, which is averaged out in the structure that is given."]}, "run_times": {"this_property": ["Our DFT code, r²SCAN single point with Bader charges (40 atoms, 144 k-points, spin-polarised): 28 min on 16 vCPUs (AMD EPYC)."]}}